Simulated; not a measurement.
{"formula": "BiZnO3", "space_group": "R3", "property": "point defect", "of": {"defect": "S on O's site", "site": ["O", "9b", 0.0138, 0.3126, 0.8756]}, "method": {"name": "r²SCAN supercell at one k-point, searched from several starting structures in PBEsol, corrected for its size, and set against HSE06's band edges", "program": "VASP 6.6.1, with our DFT code for the band edges and the permittivity, and pydefect 0.10.1 for the correction"}, "notes": ["An electron that might trap itself beside it wasn't sought. Only the nearest neighbours are listed, so longer bonds may be left out.", "The remaining notes are on the crystal's structure and ground state.", "The gap of an oxide of Zn, Cd, In or tetravalent Sn in r²SCAN is often half the real one."], "caution": "Some of these results are doubtful; see the notes after them.", "structure": {"cell": {"a": 5.568, "c": 14.167}, "sites": [["Bi", "3a", 0, 0, 0], ["Bi", "3a", 0, 0, 0.2759], ["Zn", "3a", 0, 0, 0.4895], ["Zn", "3a", 0, 0, 0.771], ["O", "9b", 0.0138, 0.3126, 0.8756], ["O", "9b", 0.0292, 0.6181, 0.0458]], "relaxed_in": "r²SCAN", "starting_structure": "a calculated one from the Alexandria database"}, "values": {"stable_charges": null, "transition_levels": null, "formation_energy_with_fermi_level_at_valence_band_top_eV": null, "formation_energy_with_fermi_level_in_mid_gap_eV": null}, "ground_state": {"method": "r²SCAN", "program": "our DFT code", "energy_above_hull_meV_per_atom": 116, "magnetic_order": "none"}, "notes_on_the_results": {"notes": ["Charges from +2 to −2 were calculated, in a supercell of 60 atoms whose images lie 9.7 Å apart. There, at one mean-value k-point, away from Γ, VASP relaxed 18 defect structures with PBEsol, and then, with r²SCAN, the best at each charge that the defect held. A relaxation stops, often at its first step in the second functional, once it is predicted to gain under 4 meV more in the first or 8 meV in the second, and that gain is counted. One that runs out of steps may have up to 50 meV left. The size correction (after Kumagai and Oba) uses a static permittivity of 24 to 29 by axis. Of two sites it is on the one that is lowest at a charge of 0, by 0.70 eV in PBEsol. Its other charges were started only there, and on another site its levels may differ.", "The band edges are HSE06's, by our DFT code, 1.5 eV apart. Aligned by the mean electrostatic potential, HSE06's valence-band top lies 0.55 eV below r²SCAN's, and its conduction-band bottom 0.13 eV above r²SCAN's, whose gap is 0.79 eV with the supercell's settings. These values leave out spin–orbit coupling, which hardly changes the ground state's gap. Unless it is said below, a deep level stays put while those edges move, so its depth changes by that edge's shift.", "The defect's levels aren't settled, since the search for a trapped hole found only one that is spread over many atoms, whose depth this method can't give.", "What follows is what came out all the same, and none of it is settled. As the Fermi level rises through the gap, the defect's charge goes from +2 to 0, then −2. (+2/0) isn't settled: at a charge of +1, its electron might trap itself in so polar a crystal, and no distortion that would trap it was calculated. Whatever that state's energy, the charges +2 and 0 cross 0.87 eV above the valence-band top and 0.60 eV below the conduction-band bottom. The charge of 0 may not be stable at all, since the state at a charge of +1 may lie lower. (0/−2) lies 1.10 eV above the valence-band top and 0.38 eV below the conduction-band bottom. It takes more than one electron at once (negative U), and there the charge −1 lies 0.13 eV higher.", "At a charge of 0, it has 2 Zn at 2.30 to 2.36 Å, 2 Bi at 2.45 to 2.76 Å and 1 O at 2.70 Å, where O had 2 Bi at 2.11 to 2.45 Å, 2 Zn at 2.13 to 2.26 Å and 1 O at 2.76 Å. At a charge of +2, it has 1 O at 1.58 Å and 1 Zn at 2.28 Å, where O had 2 Bi at 2.11 to 2.45 Å and 2 Zn at 2.13 to 2.26 Å (of which 2 Bi are now 2.66 to 2.89 Å away and 1 Zn is now 2.78 Å away), and lies 0.6 Å off the site, and one O atom has moved 1.0 Å towards the defect's site. At a charge of −2, it has 2 Zn at 2.31 to 2.37 Å, 2 Bi at 2.47 to 2.81 Å and 1 O at 2.71 Å, where O had 2 Bi at 2.11 to 2.45 Å, 2 Zn at 2.13 to 2.26 Å and 1 O at 2.76 Å, and lies 0.3 Å off the site.", "Formation energy, not settled: 8.90 eV with the Fermi level in mid-gap (7.43 eV at the valence-band top and 8.41 eV at the conduction-band bottom), with chemical potentials, counted from the elements at 0 K, of −6.87 eV for S and −0.04 eV for O, in equilibrium with solid BiO₂ from the Materials Project, solid ZnO from the Materials Project, solid Bi₄O₇ from the Materials Project and solid Bi₆ZnO₈(SO₄)₂ (structure by analogy). By these energies the crystal can't form from O₂ at 1000 K and 1 bar (−1.10 eV for O), so, of the growths that its competing phases allow, the one that needs the least of that gas is taken, whether or not it is the best. These energies put the crystal 116 meV per atom above its competing phases of other formulas, so it is taken as level with them, which narrows the chemical potentials' range or fixes them.", "At a charge of −2 the defect can capture a hole from the valence-band top, which frees 0.96 eV. Its luminescence isn't settled, since with the atoms held the charge of −1 didn't stay on the defect, so these numbers are only for information. The atoms then move, by 3.5 amu^½ Å in mass-weighted distance, and give 0.40 eV to phonons, so the emission peaks at 0.56 eV. Of that relaxation, 0.12 eV is the correction for the cell's size, mostly for the ions' polarisation beyond it. The motion and its forces are only those within the cell. By the forces that set off that motion, the phonons' mean energy is 21 meV, and so the Huang–Rhys factor is 19. That makes the band 0.22 eV wide at half its height in the cold, and 0.35 eV at 300 K. The two states' parabolas cross 0.20 eV up, which is the classical barrier to capture without light. Any error in HSE06's gap passes into these energies. This capture is at the level (−1/−2), 0.96 eV above the valence-band top and 0.51 eV below the conduction-band bottom. That isn't among the levels above, since the state at a charge of −1 misses being stable by 0.13 eV where it comes nearest. In that state, with one unpaired electron and 69% of the atoms' spin on three O and one Bi, it has 2 Zn at 2.31 to 2.36 Å, 2 Bi at 2.45 to 2.78 Å and 1 O at 2.72 Å, where O had 2 Bi at 2.11 to 2.45 Å, 2 Zn at 2.13 to 2.26 Å and 1 O at 2.76 Å, and lies 0.3 Å off the site.", "These further numbers aren't settled. With a calculated band mass of 1.1 free-electron masses, a hydrogen-like model would bind the electron at a charge of +1 by roughly 0.083 eV.", "The remaining notes are on the crystal's structure and ground state.", "Another structure of this formula, one from the Materials Project in space group P2_1/c, lies 21 meV per atom below the crystal."], "on_the_method": {"known_error": "This sort of defect wasn't checked systematically, but donors' levels deeper than 0.1 eV were 0.4 eV from measured ones on average, and anion vacancies' 0.6 eV; formation energies were 0.5 eV off for Schottky and Frenkel pairs, nearly all in halides, and a like calculation of neutral oxygen vacancies was 0.8 eV off."}}, "run_times": {"this_property": ["Our DFT code, r²SCAN single point (10 atoms, 4×4×4 k-mesh): 6 s on 4 vCPUs (Intel Xeon 6975P-C).", "Our DFT code, HSE06 single point with band energies (10 atoms, 5×5×5 k-mesh, bands at 2 k-points): 54 s on 16 vCPUs (AMD EPYC).", "Our DFT code, r²SCAN single point with band energies (10 atoms, 196 k-points, bands at 4 k-points): 9 s on 4 vCPUs (AMD EPYC).", "Our DFT code, r²SCAN DFPT Γ-point phonons, permittivity and Born charges with their ground state (10 atoms, 6×6×6 k-mesh, further k-points of its own for the field's response): 31 s on 16 vCPUs (AMD EPYC).", "pydefect, finite-size charge corrections, 19 runs: 2 to 3 s each on 4 vCPUs (AMD EPYC), summing to 47 s.", "Its runs, timed or not, include those on the perfect crystal, and any on an element, but not those behind its hull of competing phases."]}}